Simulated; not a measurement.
{"formula": "GdInO3", "space_group": "P6_3cm", "property": "shifts of the vibrations at Γ with pressure", "method": {"name": "harmonic modes at Γ, from force constants by displacements in r²SCAN, in cells with 2% less and more volume, with the shape and atoms relaxed, in the same magnetic order", "program": "The DFT code, with our own scripts for the modes and their slopes", "known_error": "We haven't tested a magnet's slopes against measurement, but in 14 insulators without moments, half of 62 measured slopes, all under 10 cm⁻¹ per GPa, were met within 0.4."}, "notes": ["A Grüneisen parameter is −d ln ν/d ln V, and a slope is that times the frequency over the bulk modulus, both at zero pressure and 0 K.", "In our tests, two codes' Grüneisen parameters differed by up to 0.15 for lines above 170 cm⁻¹, and mostly by up to 0.4 for those from 90 to 150, and none under 90 was compared. For a line near 90 cm⁻¹ that pressure softens fast, they were −5.9 and −4.4.", "Polar modes are taken at their transverse frequencies.", "The remaining notes are on the crystal's structure and ground state.", "The gap of an oxide of Zn, Cd, In or tetravalent Sn in r²SCAN is often half the real one.", "r²SCAN can choose the wrong magnetic order, or give one to a crystal that really has none."], "caution": "The crystal's structure or ground state is in some doubt; see the notes after the results.", "values": {"highest_mode_slope_cm-1_per_GPa": 5.2, "highest_mode_gruneisen_parameter": 1.27, "least_gruneisen_parameter_of_modes_from_50_cm-1": -0.2, "modes": [{"frequency_cm-1": 64, "symmetry": "E2", "allowed_in": "Raman", "gruneisen_parameter": -0.1, "slope_cm-1_per_GPa": 0.0, "kinetic_energy_and_motion": "Gd 82%"}, {"frequency_cm-1": 80, "symmetry": "E2", "allowed_in": "Raman", "gruneisen_parameter": -0.2, "slope_cm-1_per_GPa": -0.1, "kinetic_energy_and_motion": "In 83%"}, {"frequency_cm-1": 91, "symmetry": "A2", "allowed_in": "neither Raman nor infrared", "gruneisen_parameter": 0.8, "slope_cm-1_per_GPa": 0.5, "kinetic_energy_and_motion": "Gd 89%"}, {"frequency_cm-1": 97, "symmetry": "B1", "allowed_in": "neither Raman nor infrared", "gruneisen_parameter": 1.8, "slope_cm-1_per_GPa": 1.1, "kinetic_energy_and_motion": "Gd 96%"}, {"frequency_cm-1": 97, "symmetry": "E1", "allowed_in": "Raman and infrared", "gruneisen_parameter": 0.2, "slope_cm-1_per_GPa": 0.1, "kinetic_energy_and_motion": "In 54%, Gd 40%"}, {"frequency_cm-1": 100, "symmetry": "B2", "allowed_in": "neither Raman nor infrared", "gruneisen_parameter": 1.3, "slope_cm-1_per_GPa": 0.9, "kinetic_energy_and_motion": "Gd 87%"}, {"frequency_cm-1": 115, "symmetry": "A1", "allowed_in": "Raman and infrared", "gruneisen_parameter": 1.9, "slope_cm-1_per_GPa": 1.4, "kinetic_energy_and_motion": "Gd 97%"}, {"frequency_cm-1": 135, "symmetry": "E2", "allowed_in": "Raman", "gruneisen_parameter": 0.9, "slope_cm-1_per_GPa": 0.8, "kinetic_energy_and_motion": "Gd 50%, In 45%"}, {"frequency_cm-1": 138, "symmetry": "E1", "allowed_in": "Raman and infrared", "gruneisen_parameter": 1.0, "slope_cm-1_per_GPa": 0.9, "kinetic_energy_and_motion": "Gd 53%, In 42%"}, {"frequency_cm-1": 142, "symmetry": "E1", "allowed_in": "Raman and infrared", "gruneisen_parameter": 0.3, "slope_cm-1_per_GPa": 0.3, "kinetic_energy_and_motion": "In 77%, Gd 16%"}, {"frequency_cm-1": 142, "symmetry": "E2", "allowed_in": "Raman", "gruneisen_parameter": 0.4, "slope_cm-1_per_GPa": 0.4, "kinetic_energy_and_motion": "In 72%, Gd 20%"}, {"frequency_cm-1": 143, "symmetry": "B2", "allowed_in": "neither Raman nor infrared", "gruneisen_parameter": 1.4, "slope_cm-1_per_GPa": 1.4, "kinetic_energy_and_motion": "Gd 94%"}, {"frequency_cm-1": 155, "symmetry": "B2", "allowed_in": "neither Raman nor infrared", "gruneisen_parameter": 1.7, "slope_cm-1_per_GPa": 1.7, "kinetic_energy_and_motion": "In 82%, O 17%"}, {"frequency_cm-1": 165, "symmetry": "E1", "allowed_in": "Raman and infrared", "gruneisen_parameter": 1.8, "slope_cm-1_per_GPa": 1.9, "kinetic_energy_and_motion": "Gd 83%, In 15%"}, {"frequency_cm-1": 168, "symmetry": "E2", "allowed_in": "Raman", "gruneisen_parameter": 1.8, "slope_cm-1_per_GPa": 1.9, "kinetic_energy_and_motion": "Gd 84%"}, {"frequency_cm-1": 189, "symmetry": "A1", "allowed_in": "Raman and infrared", "gruneisen_parameter": 2.34, "slope_cm-1_per_GPa": 2.9, "kinetic_energy_and_motion": "Gd 39%, O 33%, In 29%"}, {"frequency_cm-1": 190, "symmetry": "B1", "allowed_in": "neither Raman nor infrared", "gruneisen_parameter": 1.41, "slope_cm-1_per_GPa": 1.7, "kinetic_energy_and_motion": "O 51%, In 48%"}, {"frequency_cm-1": 197, "symmetry": "E2", "allowed_in": "Raman", "gruneisen_parameter": 1.06, "slope_cm-1_per_GPa": 1.4, "kinetic_energy_and_motion": "In 49%, Gd 45%"}, {"frequency_cm-1": 199, "symmetry": "E1", "allowed_in": "Raman and infrared", "gruneisen_parameter": 1.1, "slope_cm-1_per_GPa": 1.4, "kinetic_energy_and_motion": "In 47%, Gd 47%"}, {"frequency_cm-1": 203, "symmetry": "A1", "allowed_in": "Raman and infrared", "gruneisen_parameter": 1.32, "slope_cm-1_per_GPa": 1.7, "kinetic_energy_and_motion": "In 87%"}, {"frequency_cm-1": 204, "symmetry": "A2", "allowed_in": "neither Raman nor infrared", "gruneisen_parameter": 1.73, "slope_cm-1_per_GPa": 2.3, "kinetic_energy_and_motion": "In 77%"}, {"frequency_cm-1": 208, "symmetry": "B2", "allowed_in": "neither Raman nor infrared", "gruneisen_parameter": 1.79, "slope_cm-1_per_GPa": 2.4, "kinetic_energy_and_motion": "In 79%"}, {"frequency_cm-1": 223, "symmetry": "B1", "allowed_in": "neither Raman nor infrared", "gruneisen_parameter": 2.17, "slope_cm-1_per_GPa": 3.1, "kinetic_energy_and_motion": "In 51%, O 47%"}, {"frequency_cm-1": 234, "symmetry": "A1", "allowed_in": "Raman and infrared", "gruneisen_parameter": 2.09, "slope_cm-1_per_GPa": 3.2, "kinetic_energy_and_motion": "O 83%"}, {"frequency_cm-1": 257, "symmetry": "A2", "allowed_in": "neither Raman nor infrared", "gruneisen_parameter": 1.56, "slope_cm-1_per_GPa": 2.6, "kinetic_energy_and_motion": "O 95%"}, {"frequency_cm-1": 273, "symmetry": "E1", "allowed_in": "Raman and infrared", "gruneisen_parameter": 1.92, "slope_cm-1_per_GPa": 3.4, "kinetic_energy_and_motion": "O 88%"}, {"frequency_cm-1": 274, "symmetry": "E2", "allowed_in": "Raman", "gruneisen_parameter": 1.9, "slope_cm-1_per_GPa": 3.4, "kinetic_energy_and_motion": "O 91%"}, {"frequency_cm-1": 274, "symmetry": "B2", "allowed_in": "neither Raman nor infrared", "gruneisen_parameter": 1.42, "slope_cm-1_per_GPa": 2.5, "kinetic_energy_and_motion": "O 96%"}, {"frequency_cm-1": 312, "symmetry": "B2", "allowed_in": "neither Raman nor infrared", "gruneisen_parameter": 1.19, "slope_cm-1_per_GPa": 2.4, "kinetic_energy_and_motion": "O 93%"}, {"frequency_cm-1": 313, "symmetry": "A2", "allowed_in": "neither Raman nor infrared", "gruneisen_parameter": 1.39, "slope_cm-1_per_GPa": 2.8, "kinetic_energy_and_motion": "O 91%"}, {"frequency_cm-1": 314, "symmetry": "E1", "allowed_in": "Raman and infrared", "gruneisen_parameter": 2.0, "slope_cm-1_per_GPa": 4.1, "kinetic_energy_and_motion": "O 95%"}, {"frequency_cm-1": 319, "symmetry": "A1", "allowed_in": "Raman and infrared", "gruneisen_parameter": 0.97, "slope_cm-1_per_GPa": 2.0, "kinetic_energy_and_motion": "O 66%, In 31%"}, {"frequency_cm-1": 319, "symmetry": "E2", "allowed_in": "Raman", "gruneisen_parameter": 1.86, "slope_cm-1_per_GPa": 3.9, "kinetic_energy_and_motion": "O 96%"}, {"frequency_cm-1": 348, "symmetry": "E2", "allowed_in": "Raman", "gruneisen_parameter": 1.68, "slope_cm-1_per_GPa": 3.8, "kinetic_energy_and_motion": "O 97%"}, {"frequency_cm-1": 353, "symmetry": "E1", "allowed_in": "Raman and infrared", "gruneisen_parameter": 1.45, "slope_cm-1_per_GPa": 3.3, "kinetic_energy_and_motion": "O 99%"}, {"frequency_cm-1": 353, "symmetry": "B1", "allowed_in": "neither Raman nor infrared", "gruneisen_parameter": 1.22, "slope_cm-1_per_GPa": 2.8, "kinetic_energy_and_motion": "O 100%"}, {"frequency_cm-1": 366, "symmetry": "E2", "allowed_in": "Raman", "gruneisen_parameter": 1.42, "slope_cm-1_per_GPa": 3.4, "kinetic_energy_and_motion": "O 97%"}, {"frequency_cm-1": 367, "symmetry": "E1", "allowed_in": "Raman and infrared", "gruneisen_parameter": 1.42, "slope_cm-1_per_GPa": 3.4, "kinetic_energy_and_motion": "O 98%"}, {"frequency_cm-1": 369, "symmetry": "A1", "allowed_in": "Raman and infrared", "gruneisen_parameter": 1.17, "slope_cm-1_per_GPa": 2.8, "kinetic_energy_and_motion": "O 98%"}, {"frequency_cm-1": 397, "symmetry": "B2", "allowed_in": "neither Raman nor infrared", "gruneisen_parameter": 1.03, "slope_cm-1_per_GPa": 2.7, "kinetic_energy_and_motion": "O 91%"}, {"frequency_cm-1": 399, "symmetry": "E2", "allowed_in": "Raman", "gruneisen_parameter": 1.93, "slope_cm-1_per_GPa": 5.0, "kinetic_energy_and_motion": "O 99%; stretches In–O"}, {"frequency_cm-1": 402, "symmetry": "E1", "allowed_in": "Raman and infrared", "gruneisen_parameter": 1.91, "slope_cm-1_per_GPa": 5.0, "kinetic_energy_and_motion": "O 99%; stretches In–O"}, {"frequency_cm-1": 442, "symmetry": "A1", "allowed_in": "Raman and infrared", "gruneisen_parameter": 1.06, "slope_cm-1_per_GPa": 3.0, "kinetic_energy_and_motion": "O 97%"}, {"frequency_cm-1": 464, "symmetry": "E1", "allowed_in": "Raman and infrared", "gruneisen_parameter": 1.99, "slope_cm-1_per_GPa": 6.0, "kinetic_energy_and_motion": "O 92%; stretches In–O"}, {"frequency_cm-1": 467, "symmetry": "E2", "allowed_in": "Raman", "gruneisen_parameter": 1.9, "slope_cm-1_per_GPa": 5.8, "kinetic_energy_and_motion": "O 93%; stretches In–O"}, {"frequency_cm-1": 473, "symmetry": "B1", "allowed_in": "neither Raman nor infrared", "gruneisen_parameter": 1.08, "slope_cm-1_per_GPa": 3.3, "kinetic_energy_and_motion": "O 99%"}, {"frequency_cm-1": 474, "symmetry": "B2", "allowed_in": "neither Raman nor infrared", "gruneisen_parameter": 1.02, "slope_cm-1_per_GPa": 3.1, "kinetic_energy_and_motion": "O 99%"}, {"frequency_cm-1": 478, "symmetry": "A2", "allowed_in": "neither Raman nor infrared", "gruneisen_parameter": 1.07, "slope_cm-1_per_GPa": 3.3, "kinetic_energy_and_motion": "O 100%"}, {"frequency_cm-1": 498, "symmetry": "E2", "allowed_in": "Raman", "gruneisen_parameter": 1.75, "slope_cm-1_per_GPa": 5.7, "kinetic_energy_and_motion": "O 96%; stretches In–O"}, {"frequency_cm-1": 498, "symmetry": "E1", "allowed_in": "Raman and infrared", "gruneisen_parameter": 1.73, "slope_cm-1_per_GPa": 5.6, "kinetic_energy_and_motion": "O 97%; stretches In–O"}, {"frequency_cm-1": 537, "symmetry": "E1", "allowed_in": "Raman and infrared", "gruneisen_parameter": 1.57, "slope_cm-1_per_GPa": 5.5, "kinetic_energy_and_motion": "O 92%; stretches In–O"}, {"frequency_cm-1": 538, "symmetry": "E2", "allowed_in": "Raman", "gruneisen_parameter": 1.57, "slope_cm-1_per_GPa": 5.5, "kinetic_energy_and_motion": "O 93%; stretches In–O"}, {"frequency_cm-1": 538, "symmetry": "A1", "allowed_in": "Raman and infrared", "gruneisen_parameter": 1.58, "slope_cm-1_per_GPa": 5.5, "kinetic_energy_and_motion": "O 96%; stretches In–O"}, {"frequency_cm-1": 582, "symmetry": "E2", "allowed_in": "Raman", "gruneisen_parameter": 1.44, "slope_cm-1_per_GPa": 5.4, "kinetic_energy_and_motion": "O 100%; stretches In–O"}, {"frequency_cm-1": 583, "symmetry": "E1", "allowed_in": "Raman and infrared", "gruneisen_parameter": 1.44, "slope_cm-1_per_GPa": 5.5, "kinetic_energy_and_motion": "O 100%; stretches In–O"}, {"frequency_cm-1": 598, "symmetry": "A1", "allowed_in": "Raman and infrared", "gruneisen_parameter": 1.25, "slope_cm-1_per_GPa": 4.8, "kinetic_energy_and_motion": "O 100%; stretches In–O"}, {"frequency_cm-1": 603, "symmetry": "B2", "allowed_in": "neither Raman nor infrared", "gruneisen_parameter": 1.3, "slope_cm-1_per_GPa": 5.1, "kinetic_energy_and_motion": "O 96%; stretches In–O"}, {"frequency_cm-1": 634, "symmetry": "B2", "allowed_in": "neither Raman nor infrared", "gruneisen_parameter": 1.27, "slope_cm-1_per_GPa": 5.2, "kinetic_energy_and_motion": "O 90%; stretches In–O"}], "bulk_modulus_GPa": 154, "percent_change_of_axes_for_1_percent_of_volume": {"a": 0.37, "c": 0.26}}, "structure": {"cell": {"a": 6.358, "c": 12.344}, "sites": [["Gd", "2a", 0, 0, 0], ["Gd", "4b", "1/3", "2/3", 0.0363], ["In", "6c", 0.3335, 0, 0.2708], ["O", "2a", 0, 0, 0.3], ["O", "4b", "1/3", "2/3", 0.2452], ["O", "6c", 0.3065, 0, 0.101], ["O", "6c", 0.3611, 0, 0.4392]], "relaxed_in": "r²SCAN", "starting_structure": "a measured one from the Crystallography Open Database"}, "ground_state": {"method": "r²SCAN", "program": "dft", "energy_above_hull_meV_per_atom": 0, "magnetic_order": "ferrimagnetic", "kind_of_order_is_decided_in_this_method": false}, "notes_on_the_results": {"notes": ["A separate calculation of its harmonic spectrum, by frozen waves, found no imaginary mode at its own wavevectors.", "The remaining notes are on the crystal's structure and ground state.", "Learned potentials relaxed some other structures of this formula and put them higher, and DFT didn't calculate them, so one may still be lower.", "The magnetic order is undecided, since the lowest states are too close to rank with confidence.", "The gap depends on the order: in r²SCAN and on the same k-points, another state, with opposed spins and no net moment, has a gap that is 0.12 eV wider."]}, "run_times": {"this_property": ["r²SCAN relaxation in a fixed cell, 5 runs (30 atoms, 108 k-points, spin-polarised): from 42 s (2 steps) to 82 s (5 steps) on 16 vCPUs (AMD EPYC), summing to 4.9 min.", "r²SCAN finite-difference Γ-point phonons with their ground state, 3 runs (30 atoms, 75 k-points, spin-polarised): 18 to 20 min each on 16 vCPUs, summing to 57 min.", "Together these used 16 vCPU-hours."]}}